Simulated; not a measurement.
{"formula": "Ca4P2O", "space_group": "I4/mmm", "property": "surface energy and band edges", "of": {"face": "(0 0 1)", "termination": "Ca, with P at 0.56 Å beneath it as cut"}, "method": {"name": "r²SCAN on a slab, with HSE06 for the band edges that are marked so", "program": "dft", "known_error": "In our tests on ten faces, ionisation energies were on average 0.4 eV off in HSE06 and 0.8 in r²SCAN, and up to 1.1 and 1.7 too low (MgO), and seven faces' affinities 0.3 and 0.4 eV off on average, and up to 0.9 and 1.2; the surface energy is untested."}, "notes": ["The band edges are the crystal's own, and leave out the face's states in the gap.", "The cut breaks 9.9 Ca–P (2.87 Å) bonds per nm², for the two new faces together.", "The slab is bare and stoichiometric. A learned potential (PET-OMat) chose its cut and starting positions, from which r²SCAN relaxed it, with its middle held. A reconstruction may have been missed.", "The remaining notes are on the crystal's structure and ground state.", "The gap in r²SCAN is typically 20 to 30% too narrow, by our tests."], "values": {"surface_energy_J_per_m2": 0.71, "ionisation_energy_eV": 3.65, "electron_affinity_eV": 2.03, "ionisation_energy_hse06_eV": 3.88, "electron_affinity_hse06_eV": 1.83, "gap_at_face_eV": 1.49, "filled_surface_states_above_valence_top_eV": 0.12, "tensile_surface_stress_averaged_over_directions_N_per_m": 1.2, "outer_atoms_move_out_from_slab_middle_A": {"Ca": -0.09}}, "structure": {"cell": {"a": 4.486, "c": 15.042}, "sites": [["Ca", "4c", 0, 0.5, 0], ["Ca", "4e", 0, 0, 0.1732], ["P", "4e", 0, 0, 0.3638], ["O", "2a", 0, 0, 0]], "relaxed_in": "r²SCAN", "starting_structure": "a calculated one from the Materials Project", "slab": {"atoms": 21, "thickness_A": 22.6, "surface_cell": {"a": 4.49, "b": 4.49, "gamma": 90.0}}}, "ground_state": {"method": "r²SCAN", "program": "dft", "energy_above_hull_meV_per_atom": 0, "magnetic_order": "none"}, "run_times": {"this_property": ["The learned potential PET-OMat, first guess at the structure, which DFT may not use (7 atoms): 14 s on 4 vCPUs (AMD EPYC).", "The learned potential PET-OMat, screening and relaxations of candidate slabs, 4 runs (at most 128 atoms): from 28 s (1 face) to 6.2 min (14 faces) on 16 vCPUs (AMD EPYC), summing to 8.2 min.", "r²SCAN relaxation in a fixed cell, 2 runs (16 k-points, cell with vacuum): 13 s (14 atoms, 4 steps) and 17 s (21 atoms, 2 steps) on 4 vCPUs (AMD EPYC).", "r²SCAN relaxation in a fixed cell, 8 runs (cell with vacuum): from 23 s (28 atoms, 8 k-points, 5 steps) to 79 s (84 atoms, 8 k-points, 5 steps) on 16 vCPUs (AMD EPYC), summing to 6.9 min.", "r²SCAN single point, 9 runs: from 7 s (7 atoms, 100 k-points) to 34 s (56 atoms, 3 k-points, cell with vacuum) on 4 vCPUs (AMD EPYC), summing to 2.0 min.", "r²SCAN single point, 11 runs (cell with vacuum): from 19 s (56 atoms, 6 k-points) to 85 s (84 atoms, 10 k-points) on 16 vCPUs (AMD EPYC), summing to 6.4 min.", "r²SCAN single point with band energies, 5 runs (cell with vacuum): from 15 s (21 atoms, 25 k-points, bands at 23 k-points) to 2.2 min (42 atoms, 15 k-points, bands at 35 k-points) on 16 vCPUs (AMD EPYC), summing to 8.2 min.", "r²SCAN single point with band energies (7 atoms, 75 k-points, bands at 1 k-point): 5 s on 4 vCPUs (AMD EPYC).", "HSE06 single point with band energies (7 atoms, 75 k-points, bands at 1 k-point): 16 s on 16 vCPUs (AMD EPYC).", "HSE06 single point, 5 runs (cell with vacuum): from 27 s (14 atoms, 9 k-points) to 2.6 h (56 atoms, 4 k-points) on 16 vCPUs (AMD EPYC), summing to 5.1 h.", "Together these used 90 vCPU-hours.", "These runs were for 5 cuts of its faces together."]}}